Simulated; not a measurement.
{"formula": "BaSrMgS3", "space_group": "Pnma", "property": "orbital make-up of the electronic states", "method": {"name": "r²SCAN+rVV10, with Löwdin's projections of the states", "program": "our DFT code", "known_error": "In our tests on 61 crystals, our DFT code and VASP agreed within 0.05 eV on a centre and 1 point on a share nine times in ten, but another choice of orbitals often changes a share by 10 to 60% of itself, and typically moves a centre by 0.1 eV, or by 0.3 for an early metal's d and 0.7 for a metal's p."}, "notes": ["Our DFT code projects the states on free atoms' orbitals, made orthogonal by Löwdin's method, and our own script averages over energy, so counts and shares are approximate.", "A shell's centre is the mean energy of the middle 80% of its filled states, over all its element's atoms, and its marks are the means around their 10% and 90% points. Its count includes its share of the bonds, so a formally empty shell has one too.", "Energies are from the valence-band top, and states are counted down to −17 eV. A shell may have gaps between its marks, so its centre is a mean and needn't be a level. Weight in a distant band can pull a mark far out, and the centre too.", "The shares of the highest filled and the lowest empty state are means over any states that are degenerate with them. Those within 0.3 eV can differ, since a flatter band nearby can outweigh that state.", "The rest of the states lies in shells that aren't named, such as most elements' outer s, or in no orbital, as between the atoms. Most metals' empty p shells aren't projected on, so their neighbours' counts and shares take in part of that weight.", "The empty d shells of Ba and Sr are projected on for the shares, and not for the counts.", "The d shells of Ba and Sr are wide enough to take in part of the neighbours' states, so their weight in the filled states can be too high.", "These states are calculated without spin–orbit coupling, which would split Ba 5p.", "The remaining notes are on the crystal's structure and ground state.", "The gap in r²SCAN+rVV10 is typically 20 to 30% too narrow, by our tests."], "structure": {"cell": {"a": 8.731, "b": 4.16, "c": 17.116}, "sites": [["Ba", "4c", 0.2297, 0.25, 0.0439], ["Sr", "4c", 0.0802, 0.25, 0.7814], ["Mg", "4c", 0.1229, 0.25, 0.367], ["S", "4c", 0.0122, 0.25, 0.6005], ["S", "4c", 0.179, 0.25, 0.2287], ["S", "4c", 0.3771, 0.25, 0.4205]], "relaxed_in": "r²SCAN+rVV10", "starting_structure": "a calculated one from the Open Quantum Materials Database"}, "values": {"filled_shells": {"Ba 5p": {"electrons_per_atom": 6.0, "centre_eV": -11.75, "lower_mark_eV": -12.5, "upper_mark_eV": -10.5}, "S 3p": {"electrons_per_atom": 5.5, "centre_eV": -1.31, "lower_mark_eV": -2.6, "upper_mark_eV": -0.4}}, "shares_within_0.3_eV_of_the_valence_band_top_percent": {"S 3p": 92, "Ba 5d": 3, "Sr 4d": 2, "the rest": 3}, "shares_within_0.3_eV_of_the_conduction_band_bottom_percent": {"Ba 5d": 46, "Sr 4d": 38, "S 3p": 5, "the rest": 11}, "shares_of_the_highest_filled_state_percent": {"S 3p": 95, "Ba 5d": 2, "the rest": 3}, "shares_of_the_lowest_empty_state_percent": {"Ba 5d": 44, "Sr 4d": 43, "S 3p": 3, "the rest": 10}}, "ground_state": {"method": "r²SCAN+rVV10", "program": "our DFT code", "energy_above_hull_meV_per_atom": 32, "magnetic_order": "none"}, "notes_on_the_results": {"notes": ["The highest energy at which Ba 5p holds most of the states is −11.47 eV, with no empty range between that and the next filled states."]}, "run_times": {"this_property": ["Our DFT code, r²SCAN+rVV10 single point with density of states, 2 runs (24 atoms, 54 k-points, 364-point k-mesh for the density of states): 55 to 59 s each on 16 vCPUs (AMD EPYC).", "Of these, the runs added for the analysis of the shells (methods run: r²SCAN+rVV10) used 15 vCPU-minutes.", "Of these, the runs added for the analysis of the band edges (methods run: r²SCAN+rVV10) used 16 vCPU-minutes.", "A calculation may also rest on runs that weren't added for it."]}}